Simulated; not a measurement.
{"formula": "Sr2GeSe4", "space_group": "P2_1/m", "property": "Bader charges", "method": {"name": "r²SCAN+rVV10, with Bader's analysis of the density", "program": "our DFT code", "known_error": "In our tests on over 100 crystals, our DFT code's and VASP's mean charges of an element differed by 0.01 e in the median, and by about 0.3 e at most, in perchlorates, where our DFT code's match a calculation with all the electrons."}, "notes": ["A Bader charge is not an oxidation state: in a salt it's usually smaller, and in an alloy it also counts how the atoms share the space.", "Our own script averages the atoms' charges, and gives any maximum of the density on a bond between two like atoms of a non-metal or metalloid to those atoms.", "The remaining notes are on the crystal's structure and ground state.", "The gap in r²SCAN+rVV10 is typically 20 to 30% too narrow, by our tests."], "structure": {"cell": {"a": 7.002, "b": 6.978, "c": 8.461, "beta": 107.83}, "sites": [["Sr", "2e", 0.2304, 0.25, 0.0575], ["Sr", "2e", 0.2556, 0.25, 0.5638], ["Ge", "2e", 0.774, 0.25, 0.1969], ["Se", "2e", 0.5865, 0.25, 0.3847], ["Se", "2e", 0.5945, 0.25, 0.9132], ["Se", "4f", 0.0005, 0.0076, 0.7427]], "relaxed_in": "r²SCAN+rVV10", "starting_structure": "a calculated one from the Open Quantum Materials Database"}, "values": {"mean_charges_e": {"Sr": 1.54, "Ge": 1.03, "Se": -1.03}, "mean_basin_volumes_Å3": {"Sr": 19.8, "Ge": 14.6, "Se": 35.6}}, "ground_state": {"method": "r²SCAN+rVV10", "program": "our DFT code", "energy_above_hull_meV_per_atom": 13, "magnetic_order": "none"}, "notes_on_the_results": {"notes": ["The remaining notes are on the crystal's structure and ground state.", "The crystal lies 13 meV per atom above another structure of this formula, a measured one (COD 1536638) in space group Ama2."]}, "run_times": {"this_property": ["Our DFT code, r²SCAN+rVV10 single point with Bader charges (14 atoms, 96 k-points): 16 s on 16 vCPUs (AMD EPYC)."]}}